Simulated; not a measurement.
{"formula": "Ba2SeS", "space_group": "Pmmn", "property": "Bader charges", "method": {"name": "r²SCAN+rVV10, with Bader's analysis of the density", "program": "our DFT code", "known_error": "In our tests on over 100 crystals, our DFT code's and VASP's mean charges of an element differed by 0.01 e in the median, and by about 0.3 e at most, in perchlorates, where our DFT code's match a calculation with all the electrons."}, "notes": ["A Bader charge is not an oxidation state: in a salt it's usually smaller, and in an alloy it also counts how the atoms share the space.", "Our own script averages the atoms' charges, and gives any maximum of the density on a bond between two like atoms of a non-metal or metalloid to those atoms.", "The remaining notes are on the crystal's structure and ground state.", "The gap in r²SCAN+rVV10 is typically 20 to 30% too narrow, by our tests."], "structure": {"origin_choice": 2, "cell": {"a": 4.592, "b": 6.507, "c": 9.196}, "sites": [["Ba", "2a", 0.25, 0.25, 0.1181], ["Ba", "2a", 0.25, 0.25, 0.632], ["Se", "2b", 0.25, 0.75, 0.6264], ["S", "2b", 0.25, 0.75, 0.1232]], "relaxed_in": "r²SCAN+rVV10", "starting_structure": "a calculated one from the Open Quantum Materials Database"}, "values": {"mean_charges_e": {"Ba": 1.45, "Se": -1.43, "S": -1.47}, "mean_basin_volumes_Å3": {"Ba": 28.2, "Se": 42.6, "S": 38.5}}, "ground_state": {"method": "r²SCAN+rVV10", "program": "our DFT code", "energy_above_hull_meV_per_atom": 5, "magnetic_order": "none"}, "run_times": {"this_property": ["Our DFT code, r²SCAN+rVV10 single point with Bader charges (8 atoms, 140 k-points): 24 s on 4 vCPUs (AMD EPYC)."]}}